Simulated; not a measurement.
{"series": "A free film of a compound in the phase tetragonal (P4₂/nmc) with (112) faces, 12 layers of cations thick, at its crystal's own lattice, bare", "what_changes": "the compound", "about": "These values are gathered from the members' own records, and the series may have further members that aren't given here. A pair of members is compared in the methods that have both. The methods disagree on it if two put it in opposite orders, each by more than any stated margin, and it's otherwise too close to tell if one is within that margin. Signs are counted likewise. A percentage is null where the mean size is within the margin. Agreement between methods doesn't show that they're right.", "quantities": [{"quantity": "the mean surface energy of its two faces, in J/m²", "methods_and_checks": ["Single points, in VASP unless another code is named, on r²SCAN+rVV10 structures that the learned potential PET-MAD searched, at 0 K with static nuclei. One-shot HSE06 is HSE06's energy and levels on r²SCAN+rVV10's orbitals, without self-consistency. r²SCAN+rVV10's bare surface energies, as means over Wulff shapes, against 17 measured on oxides, nearly all by calorimetry on powders: 28% off on average (our mark is 25%), and 7 are too large in size; the changes between them are 79% off (mark 50%), and 37 of 49 go the right way. This missed our marks. The measurements disagree too: monoclinic ZrO2 has 3.45 J/m² by its heat of solution (Radha et al., 2009), and 1.93 by that of adsorbing water (Drazin and Castro, 2015). r²SCAN+rVV10's shifts of the outer atoms, against 18 from diffraction on TiO2, Al2O3, MgO and ZnO: 64% off on average (our mark is 40%), and 12 are too large in size; 16 of 18 have the right sign. This missed our marks. A search with twice the effort, from another seed, found a lower form, by over 0.02 J/m², in 0 of 40 bare films that keep their phase. The largest gain was 0.00 J/m², or 0% of their mean surface energy. The records give the forms so found, but a film with no such start may have missed as much."], "members": [{"member": "HfO2", "note": "It keeps its phase only while its symmetry is held.", "r²SCAN+rVV10": 2.096, "r²SCAN": 1.841, "PBEsol": 1.709, "LDA": 1.917, "one-shot HSE06": 1.697}, {"member": "ZrO2", "note": "A film that we count as having left this phase is 0.14 J/m² lower in r²SCAN+rVV10. Any faces with which it leaves its phase are passed over, so its faces needn't be those that it has at other thicknesses.", "r²SCAN+rVV10": 1.908, "r²SCAN": 1.656, "PBEsol": 1.563, "LDA": 1.831, "one-shot HSE06": 1.535}, {"member": "Hf0.5Zr0.5O2", "note": "A film that we count as having left this phase is 0.25 J/m² lower in r²SCAN+rVV10. Any faces with which it leaves its phase are passed over, so its faces needn't be those that it has at other thicknesses.", "r²SCAN+rVV10": 1.937, "r²SCAN": 1.665, "PBEsol": 1.577, "LDA": 1.857, "one-shot HSE06": 1.525}], "agreement": {"margin": 0.02, "all methods": {"on_each_member's_sign": {"agree": 3, "disagree": 0}, "on_each_pair's_order": {"agree": 2, "disagree": 0, "too_close_to_tell": 1}}, "r²SCAN against r²SCAN+rVV10": {"on_each_member's_sign": {"agree": 3, "disagree": 0}, "on_each_pair's_order": {"agree": 2, "disagree": 0, "too_close_to_tell": 1}, "mean_difference": -0.26, "mean_absolute_difference_as_percent_of_the_mean_size": 13.1, "mean_absolute_difference_in_changes_between_members_as_percent_of_their_mean_size": 10.6}, "PBEsol against r²SCAN+rVV10": {"on_each_member's_sign": {"agree": 3, "disagree": 0}, "on_each_pair's_order": {"agree": 2, "disagree": 0, "too_close_to_tell": 1}, "mean_difference": -0.364, "mean_absolute_difference_as_percent_of_the_mean_size": 18.4, "mean_absolute_difference_in_changes_between_members_as_percent_of_their_mean_size": 22.3}, "LDA against r²SCAN+rVV10": {"on_each_member's_sign": {"agree": 3, "disagree": 0}, "on_each_pair's_order": {"agree": 3, "disagree": 0}, "mean_difference": -0.112, "mean_absolute_difference_as_percent_of_the_mean_size": 5.7, "mean_absolute_difference_in_changes_between_members_as_percent_of_their_mean_size": 54.3}, "one-shot HSE06 against r²SCAN+rVV10": {"on_each_member's_sign": {"agree": 3, "disagree": 0}, "on_each_pair's_order": {"agree": 2, "disagree": 0, "too_close_to_tell": 1}, "mean_difference": -0.395, "mean_absolute_difference_as_percent_of_the_mean_size": 19.9, "mean_absolute_difference_in_changes_between_members_as_percent_of_their_mean_size": 20.7}}}, {"quantity": "the film's energy over the compound's usual crystal, in meV per cation", "methods_and_checks": ["Single points, in VASP unless another code is named, on r²SCAN+rVV10 structures that the learned potential PET-MAD searched, at 0 K with static nuclei. One-shot HSE06 is HSE06's energy and levels on r²SCAN+rVV10's orbitals, without self-consistency. r²SCAN+rVV10's bare surface energies, as means over Wulff shapes, against 17 measured on oxides, nearly all by calorimetry on powders: 28% off on average (our mark is 25%), and 7 are too large in size; the changes between them are 79% off (mark 50%), and 37 of 49 go the right way. This missed our marks. The measurements disagree too: monoclinic ZrO2 has 3.45 J/m² by its heat of solution (Radha et al., 2009), and 1.93 by that of adsorbing water (Drazin and Castro, 2015). r²SCAN+rVV10's shifts of the outer atoms, against 18 from diffraction on TiO2, Al2O3, MgO and ZnO: 64% off on average (our mark is 40%), and 12 are too large in size; 16 of 18 have the right sign. This missed our marks. A search with twice the effort, from another seed, found a lower form, by over 0.02 J/m², in 0 of 40 bare films that keep their phase. The largest gain was 0.00 J/m², or 0% of their mean surface energy. The records give the forms so found, but a film with no such start may have missed as much."], "members": [{"member": "HfO2", "note": "It keeps its phase only while its symmetry is held.", "r²SCAN+rVV10": 524.3, "r²SCAN": 495.8, "PBEsol": 458.1, "LDA": 477.1, "one-shot HSE06": 476.4}, {"member": "ZrO2", "note": "A film that we count as having left this phase is 0.14 J/m² lower in r²SCAN+rVV10. Any faces with which it leaves its phase are passed over, so its faces needn't be those that it has at other thicknesses.", "r²SCAN+rVV10": 427.9, "r²SCAN": 398.3, "PBEsol": 379.3, "LDA": 407.0, "one-shot HSE06": 392.0}, {"member": "Hf0.5Zr0.5O2", "note": "A film that we count as having left this phase is 0.25 J/m² lower in r²SCAN+rVV10. Any faces with which it leaves its phase are passed over, so its faces needn't be those that it has at other thicknesses.", "r²SCAN+rVV10": 464.2, "r²SCAN": 431.6, "PBEsol": 407.3, "LDA": 438.7, "one-shot HSE06": 416.8}], "agreement": {"margin": 3.0, "all methods": {"on_each_member's_sign": {"agree": 3, "disagree": 0}, "on_each_pair's_order": {"agree": 3, "disagree": 0}}, "r²SCAN against r²SCAN+rVV10": {"on_each_member's_sign": {"agree": 3, "disagree": 0}, "on_each_pair's_order": {"agree": 3, "disagree": 0}, "mean_difference": -30.2, "mean_absolute_difference_as_percent_of_the_mean_size": 6.4, "mean_absolute_difference_in_changes_between_members_as_percent_of_their_mean_size": 4.3}, "PBEsol against r²SCAN+rVV10": {"on_each_member's_sign": {"agree": 3, "disagree": 0}, "on_each_pair's_order": {"agree": 3, "disagree": 0}, "mean_difference": -57.2, "mean_absolute_difference_as_percent_of_the_mean_size": 12.1, "mean_absolute_difference_in_changes_between_members_as_percent_of_their_mean_size": 18.3}, "LDA against r²SCAN+rVV10": {"on_each_member's_sign": {"agree": 3, "disagree": 0}, "on_each_pair's_order": {"agree": 3, "disagree": 0}, "mean_difference": -31.2, "mean_absolute_difference_as_percent_of_the_mean_size": 6.6, "mean_absolute_difference_in_changes_between_members_as_percent_of_their_mean_size": 27.3}, "one-shot HSE06 against r²SCAN+rVV10": {"on_each_member's_sign": {"agree": 3, "disagree": 0}, "on_each_pair's_order": {"agree": 3, "disagree": 0}, "mean_difference": -43.7, "mean_absolute_difference_as_percent_of_the_mean_size": 9.3, "mean_absolute_difference_in_changes_between_members_as_percent_of_their_mean_size": 12.4}}}, {"quantity": "the film's gap, in eV", "methods_and_checks": ["Single points, in VASP unless another code is named, on r²SCAN+rVV10 structures that the learned potential PET-MAD searched, at 0 K with static nuclei. One-shot HSE06 is HSE06's energy and levels on r²SCAN+rVV10's orbitals, without self-consistency. The crystals' ionisation energies in HSE06, one-shot or self-consistent, against 9 from photoemission on oxides and GaN: 7% off on average (our mark is 10%), and 3 are too large in size; the changes between them are 71% off (mark 50%), and 24 of 27 go the right way. This missed our marks. A search with twice the effort, from another seed, found a lower form, by over 0.02 J/m², in 0 of 40 bare films that keep their phase. The largest gain was 0.00 J/m², or 0% of their mean surface energy. The records give the forms so found, but a film with no such start may have missed as much. One-shot gaps are wider than self-consistent ones by 10% in TiO2, 32% in CeO2, and within 5% of them in our other compounds that had both."], "members": [{"member": "HfO2", "note": "It keeps its phase only while its symmetry is held.", "r²SCAN+rVV10": 4.15, "one-shot HSE06": 5.13}, {"member": "ZrO2", "note": "A film that we count as having left this phase is 0.14 J/m² lower in r²SCAN+rVV10. Any faces with which it leaves its phase are passed over, so its faces needn't be those that it has at other thicknesses.", "r²SCAN+rVV10": 3.93, "one-shot HSE06": 5.16}, {"member": "Hf0.5Zr0.5O2", "note": "A film that we count as having left this phase is 0.25 J/m² lower in r²SCAN+rVV10. Any faces with which it leaves its phase are passed over, so its faces needn't be those that it has at other thicknesses.", "r²SCAN+rVV10": 4.1, "one-shot HSE06": 5.31}], "agreement": {"margin": 0.05, "one-shot HSE06 against r²SCAN+rVV10": {"on_each_member's_sign": {"agree": 3, "disagree": 0}, "on_each_pair's_order": {"agree": 1, "disagree": 0, "too_close_to_tell": 2}, "mean_difference": 1.14, "mean_absolute_difference_as_percent_of_the_mean_size": 28.1, "mean_absolute_difference_in_changes_between_members_as_percent_of_their_mean_size": 113.6}}}, {"quantity": "the crystal's ionisation energy through the film's faces, as their mean, in eV", "methods_and_checks": ["Single points, in VASP unless another code is named, on r²SCAN+rVV10 structures that the learned potential PET-MAD searched, at 0 K with static nuclei. One-shot HSE06 is HSE06's energy and levels on r²SCAN+rVV10's orbitals, without self-consistency. The crystals' ionisation energies in HSE06, one-shot or self-consistent, against 9 from photoemission on oxides and GaN: 7% off on average (our mark is 10%), and 3 are too large in size; the changes between them are 71% off (mark 50%), and 24 of 27 go the right way. This missed our marks. A search with twice the effort, from another seed, found a lower form, by over 0.02 J/m², in 0 of 40 bare films that keep their phase. The largest gain was 0.00 J/m², or 0% of their mean surface energy. The records give the forms so found, but a film with no such start may have missed as much. One-shot gaps are wider than self-consistent ones by 10% in TiO2, 32% in CeO2, and within 5% of them in our other compounds that had both."], "members": [{"member": "HfO2", "note": "It keeps its phase only while its symmetry is held.", "r²SCAN+rVV10": 6.14, "one-shot HSE06": 6.85}, {"member": "ZrO2", "note": "A film that we count as having left this phase is 0.14 J/m² lower in r²SCAN+rVV10. Any faces with which it leaves its phase are passed over, so its faces needn't be those that it has at other thicknesses.", "r²SCAN+rVV10": 7.08, "one-shot HSE06": 7.81}, {"member": "Hf0.5Zr0.5O2", "note": "A film that we count as having left this phase is 0.25 J/m² lower in r²SCAN+rVV10. Any faces with which it leaves its phase are passed over, so its faces needn't be those that it has at other thicknesses.", "r²SCAN+rVV10": 7.26, "one-shot HSE06": 7.96}], "agreement": {"margin": 0.05, "one-shot HSE06 against r²SCAN+rVV10": {"on_each_member's_sign": {"agree": 3, "disagree": 0}, "on_each_pair's_order": {"agree": 3, "disagree": 0}, "mean_difference": 0.713, "mean_absolute_difference_as_percent_of_the_mean_size": 10.4, "mean_absolute_difference_in_changes_between_members_as_percent_of_their_mean_size": 2.7}}}, {"quantity": "the mean surface stress, in N/m", "methods_and_checks": ["Single points, in VASP unless another code is named, on r²SCAN+rVV10 structures that the learned potential PET-MAD searched, at 0 K with static nuclei. One-shot HSE06 is HSE06's energy and levels on r²SCAN+rVV10's orbitals, without self-consistency. It hasn't been checked against measurements. A search with twice the effort, from another seed, found a lower form, by over 0.02 J/m², in 0 of 40 bare films that keep their phase. The largest gain was 0.00 J/m², or 0% of their mean surface energy. The records give the forms so found, but a film with no such start may have missed as much."], "members": [{"member": "HfO2", "note": "It keeps its phase only while its symmetry is held.", "r²SCAN+rVV10": 0.17}, {"member": "ZrO2", "note": "A film that we count as having left this phase is 0.14 J/m² lower in r²SCAN+rVV10. Any faces with which it leaves its phase are passed over, so its faces needn't be those that it has at other thicknesses.", "r²SCAN+rVV10": 1.61}, {"member": "Hf0.5Zr0.5O2", "note": "A film that we count as having left this phase is 0.25 J/m² lower in r²SCAN+rVV10. Any faces with which it leaves its phase are passed over, so its faces needn't be those that it has at other thicknesses.", "r²SCAN+rVV10": 0.93}]}]}